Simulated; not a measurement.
{"formula": "Zr2Te", "space_group": "Pnma", "property": "surface energy and work function", "of": {"face": "(0 0 1)", "terminations": ["Te, with 2 Zr at 0.33 Å beneath it as cut", "Te, with Zr at 0.16 Å beneath it as cut"]}, "method": {"name": "r²SCAN on a slab", "program": "dft", "known_error": "In our r²SCAN tests, work functions were 0.2 eV too low on average and up to 0.7 (37 faces of 16 crystals), and five elements' mean surface energies within 21% of measurement; compounds' are untested."}, "notes": ["The surface stress is rough: in our test on one face of a metal, it went from 0.8 to 1.9 N/m with the mesh and the thickness.", "The cut breaks 20.7 Zr–Te (2.86 to 3.17 Å) and 18.1 Zr–Zr (3.22 to 3.78 Å) bonds per nm², for the two new faces together.", "The slab's two sides differ, so its energy and stress are their means, and any pair of numbers is in the order of the terminations.", "The slab is bare and stoichiometric. A learned potential (PET-OMat) chose its cut and starting positions, from which r²SCAN relaxed it, with its middle held. A reconstruction may have been missed, and no other thickness was tried.", "The values leave out spin–orbit coupling."], "values": {"mean_surface_energy_J_per_m2": 1.28, "work_function_eV": [3.66, 3.5], "mean_tensile_surface_stress_averaged_over_directions_N_per_m": 1.3, "outer_atoms_move_out_from_slab_middle_A": [{"Te": 0.05}, {"Te": 0.12}]}, "structure": {"cell": {"a": 20.027, "b": 3.863, "c": 10.722}, "sites": [["Zr", "4c", 0.0154, 0.25, 0.1089], ["Zr", "4c", 0.1043, 0.25, 0.8533], ["Zr", "4c", 0.1586, 0.25, 0.5425], ["Zr", "4c", 0.276, 0.25, 0.2487], ["Zr", "4c", 0.3545, 0.25, 0.5788], ["Zr", "4c", 0.4673, 0.25, 0.8891], ["Te", "4c", 0.1306, 0.25, 0.2808], ["Te", "4c", 0.2395, 0.25, 0.9636], ["Te", "4c", 0.4271, 0.25, 0.1617]], "relaxed_in": "r²SCAN", "starting_structure": "a calculated one from the Materials Project", "slab": {"atoms": 36, "thickness_A": 10.7, "surface_cell": {"a": 3.86, "b": 20.03, "gamma": 90.0}}}, "ground_state": {"method": "r²SCAN", "program": "dft", "energy_above_hull_meV_per_atom": 1, "magnetic_order": "none"}, "notes_on_the_results": {"notes": ["Another cut of this face gives 1.3 J/m²."]}, "run_times": {"this_property": ["The learned potential PET-OMat, first guess at the structure, which DFT may not use (36 atoms): 10 s on 4 vCPUs (AMD EPYC).", "The learned potential PET-OMat, screening and relaxations of candidate slabs, 4 runs: from 45 s (at most 112 atoms, 1 face) to 5.9 min (at most 112 atoms, 12 faces) on 16 vCPUs (AMD EPYC), summing to 10 min.", "r²SCAN relaxation in a fixed cell, 5 runs (cell with vacuum): from 83 s (36 atoms, 40 k-points, 5 steps) to 3.8 min (72 atoms, 20 k-points, 7 steps) on 16 vCPUs (AMD EPYC), summing to 12 min.", "r²SCAN single point, 8 runs: from 68 s (36 atoms, 42 k-points, cell with vacuum) to 2.5 min (72 atoms, 42 k-points, cell with vacuum) on 16 vCPUs (AMD EPYC), summing to 12 min.", "Together these used 9.2 vCPU-hours.", "These runs were for 5 cuts of its faces together."]}}